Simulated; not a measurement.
{"formula": "Pt2Cu5Ga", "space_group": "Pbam", "property": "Bader charges", "method": {"name": "r²SCAN, with Bader's analysis of the density", "program": "our DFT code", "known_error": "In our tests on over 100 crystals, our DFT code's and VASP's mean charges of an element differed by 0.01 e in the median, and by about 0.3 e at most, in perchlorates, where our DFT code's match a calculation with all the electrons."}, "notes": ["A Bader charge is not an oxidation state: in a salt it's usually smaller, and in an alloy it also counts how the atoms share the space.", "Our own script averages the atoms' charges, and gives any maximum of the density on a bond between two like atoms of a non-metal or metalloid to those atoms.", "Electrons between the atoms, as in an electride, count as an atom's unless the density has a maximum there.", "The values leave out spin–orbit coupling."], "values": {"mean_charges_e": {"Pt": -0.8, "Cu": 0.19, "Ga": 0.67}, "mean_basin_volumes_Å3": {"Pt": 18.1, "Cu": 11.0, "Ga": 11.1}}, "structure": {"cell": {"a": 5.262, "b": 10.514, "c": 3.696}, "sites": [["Pt", "4g", 0.2324, 0.3792, 0], ["Cu", "2b", 0, 0, 0.5], ["Cu", "4g", 0.2289, 0.1309, 0], ["Cu", "4h", 0.0188, 0.7518, 0.5], ["Ga", "2d", 0, 0.5, 0.5]], "relaxed_in": "r²SCAN", "starting_structure": "a calculated one from the Alexandria database"}, "ground_state": {"method": "r²SCAN", "program": "our DFT code", "energy_above_hull_meV_per_atom": 0, "magnetic_order": "none"}, "run_times": {"this_property": ["Our DFT code, r²SCAN single point with Bader charges (16 atoms, 420 k-points): 20 s on 16 vCPUs (AMD EPYC)."]}}